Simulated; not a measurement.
{"formula": "Zr2CuAl4", "space_group": "Cmcm", "property": "electric field gradients and quadrupole couplings", "method": {"name": "r²SCAN", "program": "dft", "known_error": "In our tests on 74 crystals, 83 quadrupole couplings of various elements lay typically 10% from the measured ones, and within 25% four times in five, though small ones can be far off."}, "notes": ["The gradients are for atoms at rest. Vzz is the tensor's principal value of largest size. A coupling is the size of eQVzz/h, for the isotope's tabulated quadrupole moment Q (Stone, IAEA, INDC(NDS)-0833, 2021). A site's number counts its element's sites in the structure's order."], "caution": "Some of these results are doubtful; see the notes after them.", "structure": {"cell": {"a": 6.76, "b": 17.76, "c": 3.984}, "sites": [["Zr", "4c", 0, 0.0746, 0.25], ["Zr", "4c", 0, 0.644, 0.25], ["Cu", "4c", 0, 0.2363, 0.25], ["Al", "8g", 0.1922, 0.8094, 0.25], ["Al", "8g", 0.1992, 0.4534, 0.25]], "relaxed_in": "r²SCAN", "starting_structure": "a calculated one from the Alexandria database"}, "values": {"sites": {"Zr1": {"Vzz_1e21_V_per_m2": 3.69, "asymmetry": 0.93, "isotope": "91Zr", "quadrupole_coupling_size_MHz": 15.7, "highest_NQR_line_MHz": 4.2}, "Zr2": {"Vzz_1e21_V_per_m2": 1.25, "asymmetry": 0.41, "isotope": "91Zr", "quadrupole_coupling_size_MHz": 5.33, "highest_NQR_line_MHz": 1.55}, "Cu": {"Vzz_1e21_V_per_m2": 4.45, "asymmetry": 0.62, "Vzz_axis": "along a", "isotope": "63Cu", "quadrupole_coupling_size_MHz": 23.7, "highest_NQR_line_MHz": 12.6}, "Al1": {"Vzz_1e21_V_per_m2": 0.93, "asymmetry": 0.71, "isotope": "27Al", "quadrupole_coupling_size_MHz": 3.31, "highest_NQR_line_MHz": 0.917}, "Al2": {"Vzz_1e21_V_per_m2": 2.28, "asymmetry": 0.34, "isotope": "27Al", "quadrupole_coupling_size_MHz": 8.1, "highest_NQR_line_MHz": 2.38}}}, "ground_state": {"method": "r²SCAN", "program": "dft", "energy_above_hull_meV_per_atom": 57, "magnetic_order": "none"}, "notes_on_the_results": {"notes": ["By Löwdin's projections, Cu's d orbitals hold 9.68 electrons, and dxy + dx²−y² − (dxz + dyz)/2 − dz² is +0.01, with z along the axis of Vzz. These counts move charge from anions to cations, so they compare only between sites with like neighbours, and to about 0.03 electron. A positive imbalance makes Vzz more positive, but uneven p orbitals, which aren't counted, often outweigh it.", "At Zr1, Zr2, Al1 and Al2, a coarser mesh of k-points may change the gradient by up to a quarter, or by 0.04 × 10²¹ V/m² where it is small.", "Where the asymmetry is near 1, Vzz's sign and axis say little."]}, "run_times": {"this_property": ["r²SCAN single point with electric field gradients, 2 runs (14 atoms): 8 s (360 k-points) and 20 s (768 k-points) on 16 vCPUs (AMD EPYC).", "r²SCAN single point (14 atoms, 360 k-points): 10 s on 16 vCPUs (AMD EPYC).", "Together these used 10 vCPU-minutes."]}}